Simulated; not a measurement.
{"step": "TaNI2* + H* → TaNI* + HI*", "face": "ε-TaN(10-11)", "about": "Part of a network of reactions for the thermal atomic layer deposition of TaN on itself. The slab was cut from the crystal at rev-vdW-DF2's lattice (a = 5.210, c = 2.913 Å), and is 9.2 Å thick, with its lowest 58% of atoms held and N outermost. In rev-vdW-DF2 it had the lowest surface energy of 12 endings with the film's own formula, of 4 low-index faces that aren't polar, each in its smallest cell. In rev-vdW-DF2's tests of this slab with Cl, CO and an adatom, a finer k-mesh than the energies' moved an energy of adsorption by up to 0.02 eV (0.7%), a wider cell (where the site was the same) by 0.006 eV (0.3%), and more held layers by 0.03 eV (1.1%), where the percentages are of those energies' mean size. Vibrations are taken on a rigid slab, so by the reduced mass the stretch of a bond to one of its N, other than H's, can be a quarter or more too low. The film is taken to be this form of the crystal, though it may grow in another, or be amorphous.", "method": "Plane-wave PAW DFT in our DFT code. rev-vdW-DF2 made the structures and vibrations, from starts that learned potentials proposed, and r²SCAN+rVV10, optB88-vdW and RPBE are single points on those structures. optB88-vdW is close kin to rev-vdW-DF2, so their agreement shows little, and RPBE has no dispersion, so it binds large fragments too weakly. A star marks what is adsorbed. Each fragment is alone in its cell on a clean face, where a film that grows is crowded and rough. Energies are electronic, with no zero-point energy unless they say so. The slab is Ta48N48, with its lowest 56 atoms held, in a cell of 1.12 nm² by 27.5 Å, with a dipole correction. Its k-mesh is 2×2 shifted for structures and 3×3 shifted for energies, which are extrapolated from a Gaussian smearing of 0.2 eV. Each energy had a search for lower electronic states. rev-vdW-DF2's also tested for a magnet, and the other methods have spin only where it found one. Wavenumbers are with the slab held still, so by the reduced mass the stretch of a bond to one of its atoms is too low, by up to about half where that atom is much the lighter. Reactants and products are each at their lowest found, and apart, from runs that aren't among those timed here. Atoms count as bonded within 1.22 times the sum of their covalent radii plus 0.1 Å, and hollows of different stacking aren't told apart.", "search": "The learned potential PET-MAD began 36 scans and 80 guesses with the bonds half made, and refined the lowest. DFT tried 1 of the lowest paths, and a lower one may exist. Moves between sites and conformers are taken to be faster than the step. One calculator jumped between all these structures, which is the likely cause of any warning on its trajectory's energy.", "known_errors": ["Against 15 barriers of small molecules on Ru, Rh, Ir and NiAl, derived from measurements (three are those of functionals that match molecular beams, one of them RPBE), the mean absolute error was 0.41 eV (46% of the mean size) in rev-vdW-DF2, 0.50 (55%) in r²SCAN+rVV10, 0.35 (39%) in optB88-vdW and 0.16 (18%) in RPBE. On average rev-vdW-DF2 put the 7 from the gas 0.56 eV (77%) too low, the 5 splittings on the surface 0.29 eV (31%) too low and the 3 recombinations 0.28 eV (22%) too high. In rev-vdW-DF2, 29 differences between them of over 0.2 eV (0.87 on average) were 58% off, and 86% had the right sign. So rev-vdW-DF2 missed our pass mark (0.2 eV and 25%, with differences under 50% off and 85% right in sign). RPBE met it. Trends between faces are barely tested. No measured case had a halogen, a precursor or a large ligand, or was on Mo or a silicide.", "In all 26 whole reactions that were checked against tabulated enthalpies (of metal halides, carbonyls and RuO₄), all four methods put the way from the gaseous precursor to the film too far uphill, by a mean 1.6 to 1.9 eV a molecule (47% to 57% of the mean size). Their spread doesn't show this error, and how it's shared among the steps is unknown.", "A random 162 steps were searched again on PET-MAD alone, about three times as hard and from another seed. In rev-vdW-DF2 its top was over 0.1 eV lower (about 14% of a typical barrier) in 24, and that much higher in 11. Only 10 of the lower ones were converged saddles that lead to the products, and those were at most 0.5 eV lower.", "As a test of the program alone, VASP made r²SCAN+rVV10 single points on the same structures for 1099 steps of smaller fragments without spin. Its barriers differed from our DFT code's by a mean 0.004 eV (0.6% of their mean size), and by at most 0.03."], "outcome": "On the lowest proposed path DFT couldn't converge this step's saddle, so the barrier is only an estimate, which may be too high or too low. The top is no stationary point: DFT relaxed it with its reacting coordinates held where PET-MAD's path was highest, and with springs on any other bond within the adsorbate that was about to part. ", "reaction_energy_eV": {"rev-vdW-DF2": 2.37, "r²SCAN+rVV10": 2.6, "optB88-vdW": 2.47, "RPBE": 2.3, "range": "0.30 eV, 12% of their mean size (0.23 eV without RPBE)", "signs": "agree"}, "in_rev-vdW-DF2": {"apart": {"TaNI2*": "Ta to 1 N and 4 Ta; I to 1 Ta; N to 2 Ta", "H*": "H to 2 Ta", "TaNI*": "Ta to 2 N and 4 Ta; N to 2 Ta", "HI*": "I to 2 Ta"}, "at_the_top": {"bonds_to_the_slab_Å": {"Ta1–N(s)": [1.95], "Ta1–Ta(s)": [2.88, 2.9], "I2–Ta(s)": [2.92, 3.38, 3.41, 3.49], "N4–Ta(s)": [2.04, 2.25], "H5–Ta(s)": [2.11, 2.13]}, "own_bonds_Å": {"Ta1–I3": 2.68, "Ta1–N4": 1.86, "I2–H5": 1.8}, "bader_charge_e": -1.08, "bader_charges_e": {"Ta1": 1.51, "I2": -0.25, "I3": -0.52, "N4": -1.46, "H5": -0.36}, "work_function_eV": {"clean": 4.28, "with_it": 4.57}, "d_band_centre_of_the_bonded_atoms_when_clean_eV": 0.94, "largest_move_of_a_slab_atom_Å": 0.24, "wavenumbers_cm-1": "70i 14 22 61 79 86 108 161 228 266 406 734 784 846 1213", "structure_Å": "Ta1 0.00 0.00 1.49; I2 -1.40 -4.59 1.60; I3 -0.43 -0.43 4.10; N4 -0.16 1.64 0.62; H5 -0.23 -3.75 0.52; Ta(s) 0.59 0.64 -1.26; Ta(s) -0.77 -1.98 -0.49; N(s) 1.10 -0.97 0.21; Ta(s) 0.60 -4.58 -1.26; Ta(s) -2.95 -4.60 -0.87; Ta(s) -0.71 3.26 -0.48"}}, "run_times": ["a search for a fragment's poses with the learned potential PET-MAD (100 atoms): 473 s on 16 vCPUs (Intel Xeon).", "a search for a step's saddles with the learned potential PET-MAD (101 atoms): 1,259 s on 16 vCPUs (AMD EPYC).", "rev-vdW-DF2 search for a saddle and its ends in our DFT code, with the learned potential PET-MAD choosing the steps (101 atoms): 524 s on 16 vCPUs (AMD EPYC).", "rev-vdW-DF2 relaxation of a slab in our DFT code (96 atoms): 72 s on 16 vCPUs (AMD EPYC).", "rev-vdW-DF2 single point on a slab in our DFT code, with a search for lower electronic states, 3 runs (96 to 101 atoms): 88 to 674 s each on 16 vCPUs (AMD EPYC, Intel Xeon).", "r²SCAN+rVV10 single point on a slab in our DFT code, with a search for lower electronic states, 2 runs (96 to 101 atoms): 280 to 301 s each on 16 vCPUs (AMD EPYC).", "optB88-vdW single point on a slab in our DFT code, with a search for lower electronic states, 2 runs (96 to 101 atoms): 104 to 127 s each on 16 vCPUs (Intel Xeon).", "RPBE single point on a slab in our DFT code, with a search for lower electronic states, 2 runs (96 to 101 atoms): 79 to 103 s each on 16 vCPUs (AMD EPYC, Intel Xeon).", "rev-vdW-DF2 force constants of an adsorbate by finite differences in our DFT code (101 atoms): 699 s on 16 vCPUs (AMD EPYC)."]}